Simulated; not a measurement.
{"formula": "Co2PdTe6", "space_group": "P-31m", "property": "relaxed structure and formation energy", "method": {"name": "r²SCAN+rVV10", "program": "our DFT code", "known_error": "On layered crystals in our tests, it missed measured formation enthalpies by 0.08 eV per atom and volumes by 1.9% on average. Its competing phases and elements may have used any of our builds. Put on one zero, their energies agreed within 0.13 meV per atom in nine of ten, but about one magnetic run in fifty ended in another state."}, "notes": ["A learned potential took the relaxation's first steps, and DFT finished it. No distortion of lower symmetry was looked for, except any that an order of spins or orbitals brings, so the crystal may be unstable against one.", "The values with spin–orbit coupling rest on a further run, with no atom moved. All the others leave it out.", "The hull is built from a list of measured and predicted phases of these elements, in the same method. Most of those were relaxed by a learned potential and then loosely by DFT, which in a few left the potential's cell as it was.", "In our tests the cohesive energies of 22 transition metals missed by 0.4 eV per atom on average, and a compound carries its elements' errors in proportion.", "The states at the Fermi level are averaged over about 0.1 eV.", "Our list of phases has no other structure of this formula, so none was compared."], "values": {"formation_energy_eV_per_atom": -0.238, "energy_above_hull_meV_per_atom": 7, "cohesive_energy_eV_per_atom": 3.51, "band_gap_eV": 0.0, "states_at_fermi_level_per_eV_per_atom": 0.45, "unenhanced_sommerfeld_coefficient_mJ_per_K2_per_mol_of_atoms": 1.06, "density_g_per_cm3": 7.91, "volume_Å3_per_atom": 23.1, "magnetic_order": "none", "formation_energy_with_spin_orbit_eV_per_atom": -0.237, "band_gap_with_spin_orbit_eV": 0.0, "states_at_fermi_level_with_spin_orbit_per_eV_per_atom": 0.44, "dimensions_of_bonding": 2, "is_polar": false, "nearest_neighbours_Å": {"Co–Te": 2.55, "Pd–Te": 2.69}, "neighbours": {"Co": "6 Te at 2.55 Å [CoTe₆ octahedron, angles 81 to 96°]", "Pd": "6 Te at 2.69 Å [PdTe₆ octahedron, angles 82 to 98°]", "Te": "2 Co at 2.55 Å and 1 Pd at 2.69 Å"}, "shortest_distances_of_other_pairs_Å": {"Co–Co": 3.87, "Co–Pd": 3.87}, "lowest_mixture_of_other_formulas": [{"formula": "CoTe2", "space_group": "Pnnm", "share_of_atoms": 0.667, "formation_energy_eV_per_atom": -0.192, "structure_is_from": "the Materials Project"}, {"formula": "PdTe2", "space_group": "P-3m1", "share_of_atoms": 0.333, "formation_energy_eV_per_atom": -0.349, "structure_is_from": "the Materials Project"}], "energy_above_that_mixture_meV_per_atom": 7}, "structure": {"cell": {"a": 6.702, "c": 5.344}, "sites": [["Co", "2c", "1/3", "2/3", 0], ["Pd", "1a", 0, 0, 0], ["Te", "6k", 0.3501, 0, 0.2464]], "relaxed_in": "r²SCAN+rVV10", "before_relaxation": {"source": "a calculated one from the Alexandria database", "space_group": "P-31m", "cell": {"a": 6.77, "c": 5.381}, "sites": [["Co", "2c", "1/3", "2/3", 0], ["Pd", "1a", 0, 0, 0], ["Te", "6k", 0.3515, 0, 0.2449]]}}, "repeats": [{"of": "relaxation and ground state", "report": ["VASP relaxed Co₂PdTe₆ again in r²SCAN+rVV10, from our DFT code's structure but with its own starting spins, with VASP's own PAW files and energies of the elements. Our DFT code's values are in brackets.", "It has space group P-31m, with a = 6.707 Å (6.702 Å), c = 5.354 Å (5.344 Å), and no atom shifted by more than 0.001 Å within the cell.", "Formation energy: −0.232 eV per atom (−0.238).", "Volume: 23.17 Å³ per atom (23.10).", "Gap: 0.00 eV (0.00)."], "run_times": {"this_calculation": ["The learned potential PET-OMat, finite-difference Hessian to precondition DFT's relaxation, 2 runs (9 atoms): 8 to 9 s each on 4 vCPUs (AMD EPYC)."]}}], "notes_on_the_results": {"notes": ["Through its 6 Te, Co shares edges with 3 Co and 3 Pd. Through its 6 Te, Pd shares edges with 6 Co.", "The strongest bonds, judged by their lengths, form layers, and the shortest contact between those is Te–Te at 3.37 Å.", "The formation energy is relative to ferromagnetic fcc Co (lower in r²SCAN+rVV10 than its usual form), fcc Pd (ferromagnetic in r²SCAN+rVV10, unlike the real metal; the moments lower that metal by about 10 meV per Pd atom) and trigonal Te.", "The relaxed crystal is itself among the listed phases, one from Alexandria.", "No lower state came from starting with parallel or opposed spins."]}, "run_times": {"relaxation_and_ground_state": ["The learned potential PET-OMat, first guess at the structure, which DFT may not use (9 atoms): 9 s on 4 vCPUs (AMD EPYC).", "Our DFT code, r²SCAN+rVV10 single point, 11 runs (9 atoms): from 10 s (192 k-points, light settings) to 35 s (175 k-points, spin-polarised, light settings) on 4 vCPUs (AMD EPYC), summing to 3.8 min.", "Our DFT code, r²SCAN+rVV10 single point, 7 runs (18 atoms, spin-polarised, light settings): from 13 s (81 k-points) to 32 s (96 k-points) on 16 vCPUs (AMD EPYC), summing to 2.6 min.", "Our DFT code, r²SCAN+rVV10 relaxation, 2 runs (9 atoms): 12 s (576 k-points, 3 steps) and 16 s (252 k-points, 7 steps) on 16 vCPUs (AMD EPYC).", "Our DFT code, r²SCAN+rVV10 single point with band energies (9 atoms, 288 k-points, bands at 138 k-points): 12 s on 16 vCPUs (AMD EPYC).", "Our DFT code, r²SCAN+rVV10 single point with density of states (9 atoms, 96 k-points, 768-point k-mesh for the density of states): 8 s on 16 vCPUs (AMD EPYC).", "Our DFT code, r²SCAN+rVV10+SOC single point with density of states (9 atoms, 96 k-points, 768-point k-mesh for the density of states): 30 s on 16 vCPUs (AMD EPYC).", "Together these used 78 vCPU-minutes."]}}